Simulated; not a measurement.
{"kind": "a ferroelectric domain wall's energy and its barrier to moving", "material": "Hf₀.₅Zr₀.₅O₂ (ordered, in planes that alternate along c)", "phase": "the polar orthorhombic phase (Pca2₁), with its long axis a, its polar and spacer layers of oxygen stacked along b, and its polar axis c. Its non-polar parent is taken as the cubic fluorite", "condition": "a bulk crystal strained across its polar axis, by +2% in both directions, with c relaxed, as in a film", "wall": "180° wall on (100), with the tetragonal pattern kept and the polar layers in register", "domains": "B is A under the operation (−a,b,−c) about a cation's site of the cubic fluorite. The tetragonal pattern is the oxygen columns' alternating shift along a.", "route": "As the wall moves, each oxygen stays within its own tetrahedron of cations.", "method": "Plane-wave PAW DFT at 0 K, with no applied field and no zero-point energy, in our DFT code, whose builds are named with the runs below. The main method is r²SCAN+rVV10, on whose forces the structures were relaxed. The periodic cell has 120 sites and two walls, and is 54 Å long. Its first two vectors are the single domain's, and its third was free, under that domain's own stress, so that the energies are enthalpies. The two domains were joined at a plane and relaxed, from 1 start. The learned potential PET-MAD then relaxed 15 shaken or shifted copies of one wall, and found no other low form that passed our tests. The step is a climbing elastic band of 9 images, on which one wall moves by 2.68 Å to its next like place, everywhere at once. PET-MAD relaxed 6 starting paths, and DFT 2 of them, with steps that the potential proposed. For those starts and steps, a rough term for long-range electric fields was added to the potential. All that was done again in r²SCAN and PBEsol, each from its own relaxed crystal. The values in LDA and HSE06 are single points on the main method's structures, stretched to each one's own lattice, which tend to agree better than separate relaxations would. Our DFT code's energies are on a 4×4×1 k-mesh through Γ, where the relaxations had it shifted, at a cutoff of 540 eV (510 in HSE06). Its search for lower electronic states was on for each of those points, which were closed shells, without spin. A real wall moves far more easily, by small nuclei and with the help of heat.", "numerical_checks": "In a few early wurtzites and PbTiO₃, VASP's wall energies and barriers on the same structures lay within 3% of these. In 19 walls a search three times as wide changed no energy by over 0.1%, and lowered no barrier by over 3.4 mJ/m² (7%). In short cells of 17 wurtzites and PbTiO₃ the RPA's wall energies lay 3 to 14% over r²SCAN's, and its barriers within 9%. In AgI, CuI and CuBr its energies were 25 to 290% higher, and its barriers up to 41%. In nine fluorites its energies lay within 3%, but for the Pbca wall's, which were about 10 mJ/m² (35 to 71%) lower, and its barriers were up to 54% higher. In longer cells GaN's values moved by under 1%, and the energy and barrier of PbTiO₃'s 90° wall by 1.5 and 11%.", "series": ["The 180° wall on (100), with the tetragonal pattern kept and the polar layers in register, moving so that each oxygen stays within its own tetrahedron of cations, in bulk Hf₀.₅Zr₀.₅O₂ (ordered, in planes that alternate along c) that is strained across its polar axis, changing the biaxial strain"], "lab_check": "No measured wall energy, barrier or binding energy was found for HfO₂ or ZrO₂, so these values are unchecked. Of the first twelve 180° walls calculated in Hf₀.₅Zr₀.₅O₂, the main method's lowest is the one that is locally Pbca, which is the one that has been imaged (PMC8814215). That is a weak test, since earlier calculations agree. A preprint's line scans find more La at two of HfO₂'s walls than in the domains (arXiv:2603.15041), and our mark, set beforehand, was that La paired with a vacancy binds by over 0.05 eV at more than half of the walls. It does so at four of the six that were calculated, one of them by only 0.07 eV, and the other two give no binding, since the vacancy hops. That too is weak, as it tests only a sign, and our rule for telling a hop was settled after those runs.", "doubts": ["Some of these results are doubtful; see the notes after them."], "wall_energy_mJ_per_m2": {"r²SCAN+rVV10": 199.6, "r²SCAN": 170.4, "PBEsol": 176.2, "LDA": 211.8, "HSE06": 148.5}, "barrier_to_one_step_mJ_per_m2": {"r²SCAN+rVV10": 105.2, "r²SCAN": 94.3, "PBEsol": 111.6, "LDA": 129.9, "HSE06": 102.3}, "agreement": "The methods agree on the sign of the wall's energy, and span 30% of the largest value. The methods agree on the sign of the barrier, and span 27% of the largest value.", "frame": "The wall lies in the xy plane, with the domain A above it and B below, and a step moves it upwards, so that B grows. From the non-polar parent, A's cations are shifted against its anions towards +x, and B's towards −x, and at a 90° wall both towards +z as well. A row is a line of atoms along x.", "in_r²SCAN+rVV10": {"single_domain": {"lattice_Å": {"a": 5.356, "b": 5.14, "c": 5.005}, "tensile_stress_GPa": {"a": 8.1, "b": 8.8, "c": 0.0}, "change_of_polarisation_as_the_wall_passes_by_Berry_phases_µC_per_cm2": 92.3}, "expansion_across_the_wall_pm": 6, "offset_of_A's_cation_lattice_from_B's_along_x_and_y_pm": [50, 34], "rows_across_the_wall": {"columns": "element, height above the wall (Å), shift along x (Å) from the middle of its four cations in the cubic parent", "rows": ["O -8.0 0.521", "O -8.0 -0.001", "O -5.3 0.504", "O -5.3 -0.007", "O -2.7 0.417", "O -2.7 -0.002", "O 0.0 0.000", "O 0.0 0.000", "O 2.7 -0.417", "O 2.7 0.002", "O 5.4 -0.504", "O 5.4 0.007", "O 8.0 -0.521", "O 8.0 0.001"]}, "bonds_and_charges": {"about": "An ion's neighbours are the counter-ions within 1.27 times the mean of its three shortest bonds.", "in_a_domain": {"O": {"least_and_most_Bader_charge": [-1.36, -1.34]}, "Hf": {"ions_by_number_of_neighbours": {"7": 2}, "shortest_mean_longest_bond_Å": [2.05, 2.164, 2.305], "least_and_most_Bader_charge": [2.73, 2.73]}, "Zr": {"ions_by_number_of_neighbours": {"7": 2}, "shortest_mean_longest_bond_Å": [2.048, 2.18, 2.322], "least_and_most_Bader_charge": [2.7, 2.7]}}, "within_2.9_Å_of_the_wall": {"O": {"least_and_most_Bader_charge": [-1.37, -1.34]}, "Hf": {"ions_by_number_of_neighbours": {"7": 2}, "shortest_mean_longest_bond_Å": [2.031, 2.156, 2.286], "least_and_most_Bader_charge": [2.73, 2.73]}, "Zr": {"ions_by_number_of_neighbours": {"7": 2}, "shortest_mean_longest_bond_Å": [2.05, 2.184, 2.38], "least_and_most_Bader_charge": [2.69, 2.69]}}, "the_same_at_the_top_of_the_step": {"Hf": {"ions_by_number_of_neighbours": {"7": 2, "8": 1}, "shortest_mean_longest_bond_Å": [2.032, 2.196, 2.594], "least_and_most_Bader_charge": [2.73, 2.73]}, "Zr": {"ions_by_number_of_neighbours": {"7": 3}, "shortest_mean_longest_bond_Å": [2.026, 2.202, 2.591], "least_and_most_Bader_charge": [2.69, 2.7]}, "O": {"least_and_most_Bader_charge": [-1.36, -1.33]}}}, "step": {"wall's_area_in_the_cell_Å2": 25.7, "images'_energies_meV": [0, 6, 24, 73, 139, 169, 142, 78, 26, 6, 0], "share_of_the_step's_dipole_by_formal_charges": [0.0, 0.02, 0.06, 0.17, 0.33, 0.5, 0.66, 0.81, 0.93, 0.97, 1.0], "furthest_move": "O, by 0.73 Å", "field_that_would_tilt_every_image_below_the_start_to_first_order_MV_per_cm": 11.0}}, "in_r²SCAN": {"lattice_Å": {"a": 5.371, "b": 5.152, "c": 5.024}, "tensile_stress_GPa": {"a": 7.4, "b": 8.6, "c": 0.0}, "change_of_polarisation_as_the_wall_passes_by_Berry_phases_µC_per_cm2": 86.3}, "in_PBEsol": {"lattice_Å": {"a": 5.347, "b": 5.134, "c": 4.996}, "tensile_stress_GPa": {"a": 7.8, "b": 8.5, "c": 0.0}, "change_of_polarisation_as_the_wall_passes_by_Berry_phases_µC_per_cm2": 93.8}, "band_edges": {"about": "On the k-mesh, with the potentials lined up in the middles of the domains.", "r²SCAN+rVV10": {"gap_of_a_single_domain_eV": 4.488, "gap_of_the_cell_with_walls_eV": 4.26, "shifts_of_its_valence_and_conduction_edges_eV": [0.15, -0.08]}, "HSE06": {"gap_of_a_single_domain_eV": 5.592, "gap_of_the_cell_with_walls_eV": 5.369, "shifts_of_its_valence_and_conduction_edges_eV": [0.15, -0.07]}}, "structure_in_r²SCAN+rVV10": {"about": "The atoms within 5.5 Å of the plane where the domains were joined, in Å.", "cell": [[5.005, 0.0, 0.0], [0.0, 5.14, 0.0], [0.231, -0.006, 53.672]], "atoms": ["O 3.530 3.834 -5.216", "O 1.522 1.449 -4.778", "Hf -0.220 2.466 -4.192", "Zr 2.283 -0.220 -3.877", "O 1.033 3.546 -2.867", "O 3.559 3.506 -2.517", "O 1.424 0.874 -2.145", "O 4.006 0.813 -3.264", "Hf -0.175 -0.288 -1.512", "Zr 2.298 2.461 -1.186", "O 1.232 3.973 -0.180", "O 3.772 3.736 0.180", "O 1.309 1.491 0.527", "O 3.695 1.079 -0.527", "Hf 0.174 2.857 1.512", "Zr 2.706 0.108 1.186", "O 1.445 4.203 2.517", "O 3.971 4.163 2.867", "O 0.998 1.756 3.265", "O 3.580 1.695 2.145", "Hf 0.218 0.103 4.192", "Zr 2.721 2.789 3.877", "O 1.473 3.875 5.216", "O 3.482 1.121 4.778"]}, "notes_on_the_results": {"doubts": ["In r²SCAN+rVV10: The cell's two walls aren't alike, so the energy rests on their mean, while the step is one's.", "So this form may be only metastable."]}, "run_times": ["r²SCAN+rVV10 relaxation of the unit cell in our DFT code, with starts or steps proposed by the learned potential PET-MAD, and its Berry phases, 2 runs (12 atoms): 55 to 82 s each on 8 vCPUs (AMD EPYC).", "r²SCAN+rVV10 relaxations and elastic bands of a clean wall in our DFT code, with starts or steps proposed by the learned potential PET-MAD and a rough term for long-range fields (120 atoms): 4,511 s on 16 vCPUs (Intel Xeon).", "r²SCAN+rVV10 single points in our DFT code, with a search for lower electronic states (120 atoms): 945 s on 16 vCPUs (AMD EPYC).", "LDA relaxation of the unit cell in our DFT code, with starts or steps proposed by the learned potential PET-MAD, and its Berry phases, 2 runs (12 atoms): 55 to 66 s each on 8 vCPUs (AMD EPYC).", "LDA single points in our DFT code, with a search for lower electronic states (120 atoms): 224 s on 16 vCPUs (Intel Xeon).", "HSE06 relaxation of the unit cell in our DFT code, with starts or steps proposed by the learned potential PET-MAD, 2 runs (12 atoms): 60 to 121 s each on 8 vCPUs (AMD EPYC).", "HSE06 single points in our DFT code, with a search for lower electronic states (120 atoms): 113 s on one H200.", "r²SCAN relaxation of the unit cell in our DFT code, with starts or steps proposed by the learned potential PET-MAD, and its Berry phases, 2 runs (12 atoms): 61 to 93 s each on 8 vCPUs (AMD EPYC).", "r²SCAN relaxations and elastic bands of a clean wall in our DFT code, with starts or steps proposed by the learned potential PET-MAD and a rough term for long-range fields (120 atoms): 3,863 s on 16 vCPUs (Intel Xeon).", "r²SCAN single points in our DFT code, with a search for lower electronic states (120 atoms): 811 s on 16 vCPUs (AMD EPYC).", "PBEsol relaxation of the unit cell in our DFT code, with starts or steps proposed by the learned potential PET-MAD, and its Berry phases, 2 runs (12 atoms): 62 to 85 s each on 8 vCPUs (AMD EPYC, Intel Xeon).", "PBEsol relaxations and elastic bands of a clean wall in our DFT code, with starts or steps proposed by the learned potential PET-MAD and a rough term for long-range fields (120 atoms): 4,888 s on 16 vCPUs (AMD EPYC).", "PBEsol single points in our DFT code, with a search for lower electronic states (120 atoms): 249 s on 16 vCPUs (Intel Xeon)."]}